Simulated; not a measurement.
{"series": "The P–Zr system: Hall coefficients", "what_changes": "the structure, and the share of Zr where the formulas differ", "about": "These values are gathered from the members' own records, and the series may have further members that aren't given here. A pair of members is compared in the methods that have both. The methods disagree on it if two put it in opposite orders, each by more than any stated margin, and it's otherwise too close to tell if one is within that margin. Signs are counted likewise. A percentage is null where the mean size is within the margin. Agreement between methods doesn't show that they're right.", "quantities": [{"quantity": "the mean weak-field Hall coefficient at 295 K, for equal mean free paths, in 1e-10 m³/C", "methods_and_checks": ["Plane-wave PAW DFT, on perfect crystals at zero pressure, some of which may really be disordered, or stable only at another pressure or temperature. The main method is r²SCAN. Every method takes the main one's 0 K lattice. The transport is semiclassical, and the scattering isn't calculated: all states are assumed to have equal paths. The mean is a third of the Hall tensor's trace, and is negative for electrons. Our Hall coefficients missed their lab check, which was fixed beforehand for equal paths. In 15 nonmagnetic compounds at room temperature, two of them silicides and none an aluminide, the main method's differed from the measured ones by a median 59%, with one sign wrong, and 5 of 14 elements' signs were wrong too. For equal times the compounds' differed by 57%, with no sign wrong. With the phonons' own scattering they differed by 39%, with no sign wrong, in the 14 that gave a value. Most of the measurements are of films or were read off figures, and three doubtful ones were left out. Other studies of three of our worst misses, which we looked for only afterwards, differ from those used by up to tenfold and lie nearer to ours, so these figures may overstate our errors up to twofold."], "members": [{"member": "ZrP2 (Pnma)", "note": "The mean Hall coefficient's sign depends on the scattering: r²SCAN's for equal paths is the opposite of that for equal times, and so may be wrong. In r²SCAN its bands' parts of the mean Hall coefficient for equal paths nearly cancel, so unequal scattering could change even its sign. In r²SCAN its ρλ differs 2.5-fold between directions, so a polycrystal's Hall coefficient can lie far from this mean.", "r²SCAN": -7.21, "PBEsol": -8.45, "LAK": -2.82, "HSE06": -0.981, "r²SCAN with spin–orbit coupling": -7.22}, {"member": "ZrP (Fm-3m)", "r²SCAN": -1.85, "PBEsol": -1.81, "LAK": -1.87, "HSE06": -1.86, "r²SCAN with spin–orbit coupling": -1.85}, {"member": "ZrP (P6_3/mmc)", "r²SCAN": -9.16, "PBEsol": -8.74, "LAK": -10.0, "HSE06": -10.9, "r²SCAN with spin–orbit coupling": -10.4}, {"member": "Zr7P4 (C2/m)", "note": "In HSE06 the program warned of a possible lower state, with a gap or unpaired spins, though true metals can get that warning too. None was searched for. The mean Hall coefficient's sign depends on the scattering: r²SCAN's for equal paths is the opposite of that for equal times, and so may be wrong. In r²SCAN its bands' parts of the mean Hall coefficient for equal paths nearly cancel, so unequal scattering could change even its sign. In r²SCAN its ρλ differs 2.1-fold between directions, so a polycrystal's Hall coefficient can lie far from this mean.", "r²SCAN": -0.815, "PBEsol": -1.2, "LAK": -1.04, "HSE06": -1.73, "r²SCAN with spin–orbit coupling": -0.618}], "agreement": {"margin": 0.05, "all methods": {"on_each_member's_sign": {"agree": 4, "disagree": 0}, "on_each_pair's_order": {"agree": 4, "disagree": 2}}, "PBEsol against r²SCAN": {"on_each_member's_sign": {"agree": 4, "disagree": 0}, "on_each_pair's_order": {"agree": 6, "disagree": 0}, "mean_difference": -0.291, "mean_absolute_difference_as_percent_of_the_mean_size": 11.0, "mean_absolute_difference_in_changes_between_members_as_percent_of_their_mean_size": 17.8}, "LAK against r²SCAN": {"on_each_member's_sign": {"agree": 4, "disagree": 0}, "on_each_pair's_order": {"agree": 6, "disagree": 0}, "mean_difference": 0.826, "mean_absolute_difference_as_percent_of_the_mean_size": 28.8, "mean_absolute_difference_in_changes_between_members_as_percent_of_their_mean_size": 52.3}, "HSE06 against r²SCAN": {"on_each_member's_sign": {"agree": 4, "disagree": 0}, "on_each_pair's_order": {"agree": 4, "disagree": 2}, "mean_difference": 0.891, "mean_absolute_difference_as_percent_of_the_mean_size": 46.7, "mean_absolute_difference_in_changes_between_members_as_percent_of_their_mean_size": 81.6}, "r²SCAN with spin–orbit coupling against r²SCAN": {"on_each_member's_sign": {"agree": 4, "disagree": 0}, "on_each_pair's_order": {"agree": 6, "disagree": 0}, "mean_difference": -0.263, "mean_absolute_difference_as_percent_of_the_mean_size": 7.6, "mean_absolute_difference_in_changes_between_members_as_percent_of_their_mean_size": 14.2}}}, {"quantity": "the mean weak-field Hall coefficient at 295 K, for equal relaxation times, in 1e-10 m³/C", "methods_and_checks": ["Plane-wave PAW DFT, on perfect crystals at zero pressure, some of which may really be disordered, or stable only at another pressure or temperature. The main method is r²SCAN. Every method takes the main one's 0 K lattice. The transport is semiclassical, and the scattering isn't calculated: all states are assumed to have equal times. The mean is a third of the Hall tensor's trace, and is negative for electrons. Our Hall coefficients missed their lab check, which was fixed beforehand for equal paths. In 15 nonmagnetic compounds at room temperature, two of them silicides and none an aluminide, the main method's differed from the measured ones by a median 59%, with one sign wrong, and 5 of 14 elements' signs were wrong too. For equal times the compounds' differed by 57%, with no sign wrong. With the phonons' own scattering they differed by 39%, with no sign wrong, in the 14 that gave a value. Most of the measurements are of films or were read off figures, and three doubtful ones were left out. Other studies of three of our worst misses, which we looked for only afterwards, differ from those used by up to tenfold and lie nearer to ours, so these figures may overstate our errors up to twofold."], "members": [{"member": "ZrP2 (Pnma)", "note": "The mean Hall coefficient's sign depends on the scattering: r²SCAN's for equal paths is the opposite of that for equal times, and so may be wrong. In r²SCAN its bands' parts of the mean Hall coefficient for equal paths nearly cancel, so unequal scattering could change even its sign. In r²SCAN its ρλ differs 2.5-fold between directions, so a polycrystal's Hall coefficient can lie far from this mean.", "r²SCAN": 1.24, "PBEsol": -4.0, "LAK": 5.38, "HSE06": 7.99, "r²SCAN with spin–orbit coupling": 1.07}, {"member": "ZrP (Fm-3m)", "r²SCAN": -2.07, "PBEsol": -2.04, "LAK": -2.06, "HSE06": -1.97, "r²SCAN with spin–orbit coupling": -2.06}, {"member": "ZrP (P6_3/mmc)", "r²SCAN": -12.7, "PBEsol": -12.5, "LAK": -12.4, "HSE06": -14.7, "r²SCAN with spin–orbit coupling": -13.1}, {"member": "Zr7P4 (C2/m)", "note": "In HSE06 the program warned of a possible lower state, with a gap or unpaired spins, though true metals can get that warning too. None was searched for. The mean Hall coefficient's sign depends on the scattering: r²SCAN's for equal paths is the opposite of that for equal times, and so may be wrong. In r²SCAN its bands' parts of the mean Hall coefficient for equal paths nearly cancel, so unequal scattering could change even its sign. In r²SCAN its ρλ differs 2.1-fold between directions, so a polycrystal's Hall coefficient can lie far from this mean.", "r²SCAN": 4.41, "PBEsol": 3.0, "LAK": 4.36, "HSE06": 4.59, "r²SCAN with spin–orbit coupling": 4.32}], "agreement": {"margin": 0.05, "all methods": {"on_each_member's_sign": {"agree": 3, "disagree": 1}, "on_each_pair's_order": {"agree": 4, "disagree": 2}}, "PBEsol against r²SCAN": {"on_each_member's_sign": {"agree": 3, "disagree": 1}, "on_each_pair's_order": {"agree": 5, "disagree": 1}, "mean_difference": -1.61, "mean_absolute_difference_as_percent_of_the_mean_size": 33.7, "mean_absolute_difference_in_changes_between_members_as_percent_of_their_mean_size": 32.5}, "LAK against r²SCAN": {"on_each_member's_sign": {"agree": 4, "disagree": 0}, "on_each_pair's_order": {"agree": 5, "disagree": 1}, "mean_difference": 1.1, "mean_absolute_difference_as_percent_of_the_mean_size": 22.0, "mean_absolute_difference_in_changes_between_members_as_percent_of_their_mean_size": 23.5}, "HSE06 against r²SCAN": {"on_each_member's_sign": {"agree": 4, "disagree": 0}, "on_each_pair's_order": {"agree": 5, "disagree": 1}, "mean_difference": 1.26, "mean_absolute_difference_as_percent_of_the_mean_size": 44.2, "mean_absolute_difference_in_changes_between_members_as_percent_of_their_mean_size": 48.2}, "r²SCAN with spin–orbit coupling against r²SCAN": {"on_each_member's_sign": {"agree": 4, "disagree": 0}, "on_each_pair's_order": {"agree": 6, "disagree": 0}, "mean_difference": -0.163, "mean_absolute_difference_as_percent_of_the_mean_size": 3.3, "mean_absolute_difference_in_changes_between_members_as_percent_of_their_mean_size": 2.4}}}, {"quantity": "the transverse magnetoresistance at 295 K, in 10 T and for a path of 10 nm, in %", "methods_and_checks": ["Plane-wave PAW DFT, on perfect crystals at zero pressure, some of which may really be disordered, or stable only at another pressure or temperature. The main method is r²SCAN. Every method takes the main one's 0 K lattice. The transport is semiclassical, and the scattering isn't calculated: all states are assumed to have equal paths. It's a mean over three axes at right angles, and has no lab check."], "members": [{"member": "ZrP2 (Pnma)", "r²SCAN": 2.5, "PBEsol": 2.4, "LAK": 2.5, "HSE06": 2.1, "r²SCAN with spin–orbit coupling": 2.6}, {"member": "ZrP (Fm-3m)", "r²SCAN": 0.34, "PBEsol": 0.37, "LAK": 0.35, "HSE06": 0.41, "r²SCAN with spin–orbit coupling": 0.34}, {"member": "ZrP (P6_3/mmc)", "r²SCAN": 3.7, "PBEsol": 3.7, "LAK": 3.7, "HSE06": 4.1, "r²SCAN with spin–orbit coupling": 3.8}, {"member": "Zr7P4 (C2/m)", "note": "In HSE06 the program warned of a possible lower state, with a gap or unpaired spins, though true metals can get that warning too. None was searched for.", "r²SCAN": 4.1, "PBEsol": 4.4, "LAK": 3.8, "HSE06": 3.7, "r²SCAN with spin–orbit coupling": 3.9}], "agreement": {"margin": 0.01, "all methods": {"on_each_member's_sign": {"agree": 4, "disagree": 0}, "on_each_pair's_order": {"agree": 5, "disagree": 1}}, "PBEsol against r²SCAN": {"on_each_member's_sign": {"agree": 4, "disagree": 0}, "on_each_pair's_order": {"agree": 6, "disagree": 0}, "mean_difference": 0.0575, "mean_absolute_difference_as_percent_of_the_mean_size": 4.0, "mean_absolute_difference_in_changes_between_members_as_percent_of_their_mean_size": 9.9}, "LAK against r²SCAN": {"on_each_member's_sign": {"agree": 4, "disagree": 0}, "on_each_pair's_order": {"agree": 6, "disagree": 0}, "mean_difference": -0.0725, "mean_absolute_difference_as_percent_of_the_mean_size": 2.9, "mean_absolute_difference_in_changes_between_members_as_percent_of_their_mean_size": 7.5}, "HSE06 against r²SCAN": {"on_each_member's_sign": {"agree": 4, "disagree": 0}, "on_each_pair's_order": {"agree": 5, "disagree": 1}, "mean_difference": -0.0825, "mean_absolute_difference_as_percent_of_the_mean_size": 11.9, "mean_absolute_difference_in_changes_between_members_as_percent_of_their_mean_size": 23.0}, "r²SCAN with spin–orbit coupling against r²SCAN": {"on_each_member's_sign": {"agree": 4, "disagree": 0}, "on_each_pair's_order": {"agree": 6, "disagree": 0}, "mean_difference": 0.0, "mean_absolute_difference_as_percent_of_the_mean_size": 3.8, "mean_absolute_difference_in_changes_between_members_as_percent_of_their_mean_size": 8.0}}}, {"quantity": "the mean weak-field Hall coefficient at 295 K, for the phonons' own scattering, in 1e-10 m³/C", "methods_and_checks": ["Plane-wave PAW DFT, on perfect crystals at zero pressure, some of which may really be disordered, or stable only at another pressure or temperature. The main method is r²SCAN. The linearised Boltzmann equation was solved at 295 K, at each functional's own 0 K lattice and without spin–orbit coupling, with harmonic phonons and their couplings from density-functional perturbation theory. It leaves out thermal expansion, anharmonicity, defects and all other scattering. The mean is a third of the Hall tensor's trace, and is negative for electrons. Our Hall coefficients missed their lab check, which was fixed beforehand for equal paths. In 15 nonmagnetic compounds at room temperature, two of them silicides and none an aluminide, the main method's differed from the measured ones by a median 59%, with one sign wrong, and 5 of 14 elements' signs were wrong too. For equal times the compounds' differed by 57%, with no sign wrong. With the phonons' own scattering they differed by 39%, with no sign wrong, in the 14 that gave a value. Most of the measurements are of films or were read off figures, and three doubtful ones were left out. Other studies of three of our worst misses, which we looked for only afterwards, differ from those used by up to tenfold and lie nearer to ours, so these figures may overstate our errors up to twofold."], "members": [{"member": "ZrP (Fm-3m)", "r²SCAN": -3.45, "PBEsol": -3.12, "RPBE": -3.44}, {"member": "ZrP (P6_3/mmc)", "r²SCAN": -12.6}]}]}